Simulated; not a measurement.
{"formula": "CsAu", "space_group": "Pm-3m", "property": "large polarons", "method": {"name": "r²SCAN, by Fröhlich's model and Feynman's solution of it, from the band masses, the Born charges and the vibrations at Γ", "program": "dft", "known_error": "In our tests on six simple semiconductors and halides, the electrons' coupling lay within 20% of the value that follows from measurements in five (listed by Devreese, arXiv:cond-mat/0004497) and was half of it in CuCl (whose measured phonon we took from memory), and holes, edges of d or f bands and compounds of Pb, Bi or Po weren't tested."}, "notes": ["Spin–orbit coupling is left out. Where an edge is made of the levels of Au, other than s levels, it can change that carrier's mass severalfold, and the other values change with the mass.", "Masses are in electron masses, at the polar phonons' energy from each band edge, and α is the Fröhlich coupling. The model leaves out short-range forces, which can trap a carrier whatever its α.", "The remaining notes are on the crystal's structure and ground state.", "A real form can lie above another if it is made at high pressure or temperature. DFT can also misrank two forms, as r²SCAN puts rutile above anatase, and hcp Co above bcc.", "In an intermetallic compound, boride, carbide or silicide of a transition metal, the gap in r²SCAN can be too wide as well as too narrow."], "caution": "Some of these results are doubtful; see the notes after them.", "structure": {"cell": {"a": 4.274}, "sites": [["Cs", "1a", 0, 0, 0], ["Au", "1b", 0.5, 0.5, 0.5]], "relaxed_in": "r²SCAN", "starting_structure": "a measured one from the Crystallography Open Database"}, "values": {"electron_frohlich_coupling": null, "electron_polaron_binding_meV": null, "electron_polaron_mass_m_e": null, "hole_frohlich_coupling": null, "hole_polaron_binding_meV": null, "hole_polaron_mass_m_e": null, "mean_longitudinal_polar_phonon_meV": null}, "ground_state": {"method": "r²SCAN", "program": "dft", "energy_above_hull_meV_per_atom": 6, "magnetic_order": "none"}, "notes_on_the_results": {"notes": ["A polar vibration is so soft that the coupling depends on small errors in the forces. The lowest polar one lies at 57 cm⁻¹, and its kinetic energy is 60% Cs and 40% Au. Adding (2.5 meV)² to the square of each vibration's energy changes the coupling by more than our limit of 8%.", "ε∞ is 5.10 and ε₀ is 8.54, and 1/ε∞ − 1/ε₀, as a mean over directions, is 0.0790. The longitudinal polar modes that screen most lie at about 9 meV. Of all this, only ε∞ counts as a value.", "Electrons, at X: the conductivity mass is 0.26, and α uses ⟨√m⟩² = 0.28. Summed over the polar modes, α is 1.62, and with a mean phonon of 9 meV the length √(ħ/2mω) is 38.3 Å. The polaron is bound by 15.2 meV, and its mass is 0.37. With the band's anisotropy, the coupling is taken to add to the polaron's mass as α = 1.80 would in a round band. None of these numbers for the electrons counts as a value, since they rest on that soft vibration.", "Holes, at R: the conductivity mass is 0.21, and α uses ⟨√m⟩² = 0.21. Summed over the polar modes, α is 1.39, and with a mean phonon of 9 meV the length √(ħ/2mω) is 44.6 Å. The polaron is bound by 13.0 meV, and its mass is 0.27. None of these numbers for the holes counts as a value, since they rest on that soft vibration.", "With so narrow a calculated gap, ε∞ and a light band's mass can be far off, and the polarons' values with them.", "The remaining notes are on the crystal's structure and ground state.", "The crystal lies 6 meV per atom above another structure of this formula, one from Alexandria in space group Cmcm."]}, "run_times": {"this_property": ["r²SCAN DFPT Γ-point phonons, permittivity and Born charges with their ground state (2 atoms, 256 k-points, further k-points of its own for the field's response): 20 s on 4 vCPUs (Intel Xeon).", "r²SCAN single point with band energies, 2 runs (2 atoms, 108 k-points): 5 s (bands at 56 k-points) and 5 s (bands at 49 k-points) on 4 vCPUs (Intel Xeon).", "Together these used 2.0 vCPU-minutes."]}}